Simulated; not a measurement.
{"formula": "ScFeRhIr", "space_group": "F-43m", "property": "plasma frequency and Fermi velocity", "method": {"name": "r²SCAN", "program": "The DFT code and BoltzTraP2 26.3.1", "known_error": "In our tests on 28 metals, its plasma frequencies missed the measured ones by 13% in the median and were mostly too high, most of all in the magnets Fe and FeSn, at 1.7 and 2.6 times the measured."}, "notes": ["BoltzTraP2 interpolated the bands from 120 irreducible k-points. The sums over the Fermi surface are at 300 K, without spin–orbit coupling. The plasma frequency is Drude's, unscreened. All electrons are taken to have one mean free path λ, which isn't calculated. Correlations that make electrons heavier are left out.", "These are the figures of the magnetic order that is given, and can change much with that order.", "The remaining notes are on the crystal's structure and ground state.", "r²SCAN puts the magnetic metals Cr, Fe and Co too low in energy beside many of their compounds, so one that has been made can seem unstable, most of all where that element is among its competing phases.", "The magnetic orders were compared without spin–orbit coupling, which is strong on Rh, and can change which is lowest.", "r²SCAN can give a metal moments that are too large, or that the real one lacks, and can choose the wrong order."], "values": {"plasma_frequency_eV": 3.7, "rms_fermi_velocity_1e5_m_per_s": 4.64, "resistivity_times_mean_free_path_1e-16_ohm_m2": 20.7, "spin_polarisation_of_current_percent": 49}, "structure": {"cell": {"a": 6.21}, "sites": [["Sc", "4a", 0, 0, 0], ["Fe", "4b", 0.5, 0.5, 0.5], ["Rh", "4c", 0.25, 0.25, 0.25], ["Ir", "4d", 0.75, 0.75, 0.75]], "relaxed_in": "r²SCAN", "starting_structure": "a calculated one from the Alexandria database"}, "ground_state": {"method": "r²SCAN", "program": "dft", "energy_above_hull_meV_per_atom": 76, "magnetic_order": "ferromagnetic"}, "notes_on_the_results": {"notes": ["The mean plasma frequency is 3.19 eV for the majority spin and 1.87 eV for the minority spin, which add in squares. In these sums the two spins have 0.11 and 0.25 states per eV and atom, with root-mean-square velocities of 7.30 and 2.81 × 10⁵ m/s. With one relaxation time, the current's spin polarisation is 49%, in favour of the majority spin."]}, "run_times": {"this_property": ["r²SCAN single point with band energies, 3 runs (4 atoms, 15×15×15 k-mesh, spin-polarised): from 23 s (bands at 56 k-points) to 45 s (bands at 320 k-points) on 4 vCPUs (Intel Xeon), summing to 95 s.", "BoltzTraP2, band interpolation and Boltzmann transport, 2 runs (4 atoms, 10 bands): 21 s (56 irreducible k-points) and 22 s (120 irreducible k-points) on 4 vCPUs (AMD EPYC).", "Together these used 9.2 vCPU-minutes."]}}